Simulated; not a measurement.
{"formula": "Na2TiSnCl8", "space_group": "P2/m", "property": "effective masses", "method": {"name": "r²SCAN+rVV10 without spin–orbit coupling or phonons, as the bare bands' conductivity masses, averaged over each edge's carriers at 300 K", "program": "The DFT code and BoltzTraP2 26.3.1"}, "notes": ["A carrier's mass is the harmonic mean over directions.", "The distance to the next band is the least at one k-point, among the states within 0.1 eV of the edge.", "Values are capped at 50 mₑ. A heavier mass is only rough, and the interpolation's noise can make it far too light.", "Coordinates of k are in the reciprocal axes of the conventional cell."], "caution": "Some of these results are doubtful; see the notes after them.", "values": {"electron_mass_mₑ": 0.88, "electron_masses_by_direction_mₑ": {"along b": 0.3, "at 13° from the normal to the bc plane": "over 50", "at 13° from c": "over 50"}, "electron_density_of_states_mass_mₑ": 6.0, "effective_density_of_conduction_states_at_300_K_per_cm3": 3.7e+20, "conduction_bottom_at": "zone-boundary point k = (0, 0.5, 0)", "distance_to_the_next_conduction_band_eV": 0.09, "hole_mass_mₑ": 0.42, "hole_masses_by_direction_mₑ": {"along b": 0.21, "along [101]": 0.42, "at 4° from [10−1]": "over 50"}, "hole_density_of_states_mass_mₑ": 1.2, "effective_density_of_valence_states_at_300_K_per_cm3": 3.5e+19, "valence_top_at": "zone-boundary point k = (0.5, 0.5, 0)", "distance_to_the_next_valence_band_eV": 1.71}, "structure": {"cell": {"a": 5.96, "b": 8.022, "c": 6.354, "beta": 91.15}, "sites": [["Na", "2i", 0, 0.2451, 0], ["Ti", "1g", 0.5, 0, 0.5], ["Sn", "1h", 0.5, 0.5, 0.5], ["Cl", "2m", 0.2715, 0, 0.1945], ["Cl", "2n", 0.234, 0.5, 0.1602], ["Cl", "4o", 0.2742, 0.2112, 0.6454]], "relaxed_in": "r²SCAN+rVV10", "starting_structure": "a calculated one from the Alexandria database"}, "ground_state": {"method": "r²SCAN+rVV10", "program": "dft", "energy_above_hull_meV_per_atom": 53, "magnetic_order": "none"}, "notes_on_the_results": {"notes": ["Electrons, whose edge lies at the zone-boundary point k = (0, 0.5, 0): 0.30 mₑ along b, 92 at 13° from the normal to the bc plane and 190 at 13° from c, with a harmonic mean of 0.88. Their density-of-states mass, with all bands and valleys, is 6.02 mₑ. At the edge's own wavevector, the next band lies 0.25 eV higher. Among the states within 0.1 eV of the edge, that vertical distance falls to about 0.09 eV.", "Holes, whose edge lies at the zone-boundary point k = (0.5, 0.5, 0): 0.21 mₑ along b, 0.42 along [101] and 56 at 4° from [10−1], with a harmonic mean of 0.42. Their density-of-states mass, with all bands and valleys, is 1.25 mₑ. At the edge's own wavevector, the next band lies 1.84 eV lower. Among the states within 0.1 eV of the edge, that vertical distance falls to about 1.71 eV.", "The gap of these bands, 0.42 eV, is well under HSE06's with spin–orbit coupling, 0.91, so a light band's mass is probably too light.", "The remaining notes are on the crystal's structure and ground state.", "In r²SCAN+rVV10, a gap as narrow as this crystal's is often half the real one, or less."], "on_the_method": {"known_error": "These bands' gap is far from HSE06's, which our tests don't cover, and a light band's mass can then be off by a factor of two or more."}}, "run_times": {"this_property": ["r²SCAN+rVV10 single point with band energies, 6 runs (12 atoms, 72 k-points): from 11 s (bands at 201 k-points) to 25 s (bands at 252 k-points) on 16 vCPUs (Intel Xeon), summing to 1.7 min.", "BoltzTraP2, band interpolation and Boltzmann transport (12 atoms, 4 bands, 763 irreducible k-points): 29 s on 4 vCPUs (AMD EPYC).", "Together these used 29 vCPU-minutes."]}}